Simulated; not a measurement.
{"formula": "TlVCl6", "space_group": "R-3", "property": "band gap", "method": {"name": "HSE06, without phonons or spin–orbit coupling, but for the values that name the coupling", "program": "dft", "known_error": "We have no test on such crystals, and in our tests on other compounds of early transition metals HSE06 was usually wider than the measured gap, mostly an edge of absorption, by 0.4 to 1.0 eV."}, "notes": ["HSE06's band edges were sought on its k-mesh, at points where the ground state's bands lie at or near their edges, and where its own levels pointed to a narrower gap. So a place that symmetry doesn't fix is usually taken from those bands, and is only rough.", "The change that spin–orbit coupling makes to the gap is from HSE06 made self-consistent with it.", "In our tests on five halides of Tl or Pb, HSE06's gap with the coupling was 0.4 to 1.0 eV narrower than the measured one.", "Coordinates of k are in the reciprocal axes of the conventional cell."], "caution": "The crystal's structure or ground state is in some doubt; see the notes after the results.", "structure": {"cell": {"a": 9.052, "c": 8.116}, "sites": [["Tl", "3a", 0, 0, 0], ["V", "3b", 0, 0, 0.5], ["Cl", "18f", 0.0529, 0.2242, 0.6623]], "relaxed_in": "r²SCAN+rVV10", "starting_structure": "a calculated one from the Alexandria database"}, "values": {"band_gap_eV": 1.63, "gap_type": "indirect", "valence_top_at": "near k = (0, 0.04, 0.46)", "conduction_bottom_at": "zone-boundary point k = (0, 1, 0.5)", "least_direct_gap_eV": 1.77, "least_direct_gap_at": "zone-boundary point k = (0, 1, 0.5)", "band_gap_with_spin_orbit_eV": 1.61, "least_direct_gap_with_spin_orbit_eV": 1.76}, "ground_state": {"method": "r²SCAN+rVV10", "program": "dft", "energy_above_hull_meV_per_atom": 45, "band_gap_eV": 0.94, "band_gap_with_spin_orbit_eV": 0.93, "magnetic_order": "none"}, "notes_on_the_results": {"notes": ["The remaining notes are on the crystal's structure and ground state.", "The crystal's relaxation moved far from the starting structure.", "The crystal's relaxation began in space group P-1 with 8 atoms in the primitive cell, and ended within 0.03 Å of the higher symmetry of space group R-3.", "The crystal's strongest bonds, judged by their lengths, formed chains before its relaxation, and now form a three-dimensional network."]}, "run_times": {"this_property": ["HSE06 single point with band energies, 2 runs (8 atoms): 15 s (3×3×3 k-mesh, bands at 2 k-points) and 58 s (100 k-points, bands at 12 k-points) on 16 vCPUs (Intel Xeon).", "HSE06+SOC single point with band energies (8 atoms, 3×3×3 k-mesh, bands at 2 k-points): 2.3 min on 16 vCPUs (Intel Xeon).", "Together these used 56 vCPU-minutes."]}}